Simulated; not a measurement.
{"formula": "YSi2", "space_group": "C2/m", "property": "shifts of the vibrations at Γ with pressure", "method": {"name": "harmonic modes at Γ, from force constants by perturbation theory in r²SCAN, in cells with 2% less and more volume, with the shape and atoms relaxed", "program": "The DFT code, with our own scripts for the modes and their slopes", "known_error": "In our only test on a metal, Sb, the slope was nearly twice the measured one, while in 14 insulators without moments, half of 62 measured slopes, all under 10 cm⁻¹ per GPa, were met within 0.4."}, "notes": ["A Grüneisen parameter is −d ln ν/d ln V, and a slope is that times the frequency over the bulk modulus, both at zero pressure and 0 K.", "In our tests, two codes' Grüneisen parameters differed by up to 0.15 for lines above 170 cm⁻¹, and mostly by up to 0.4 for those from 90 to 150, and none under 90 was compared. For a line near 90 cm⁻¹ that pressure softens fast, they were −5.9 and −4.4.", "In our tests on 20 non-magnetic metals in r²SCAN, 1.5 times the k-points along each axis changed the highest line's Grüneisen parameter by 3% or less in 18, and by 10 and 14% in the other two.", "The cell's angles change too, so the axes' changes needn't add up to the volume's.", "The k-points can move a metal's low modes far: in our tests a denser mesh raised one by half in one metal, and made a large imaginary one real in another."], "caution": "Some of these results are doubtful; see the notes after them.", "values": {"highest_mode_slope_cm-1_per_GPa": 6.9, "highest_mode_gruneisen_parameter": 1.47, "least_gruneisen_parameter_of_modes_from_50_cm-1": 1.12, "modes": [{"frequency_cm-1": 128, "symmetry": "Bg", "allowed_in": "Raman", "gruneisen_parameter": 1.3, "slope_cm-1_per_GPa": 1.9, "kinetic_energy_and_motion": "Y 75%, Si 25%"}, {"frequency_cm-1": 136, "symmetry": "Ag", "allowed_in": "Raman", "gruneisen_parameter": 1.5, "slope_cm-1_per_GPa": 2.3, "kinetic_energy_and_motion": "Y 83%, Si 17%"}, {"frequency_cm-1": 152, "symmetry": "Ag", "allowed_in": "Raman", "gruneisen_parameter": 1.8, "slope_cm-1_per_GPa": 2.9, "kinetic_energy_and_motion": "Y 89%"}, {"frequency_cm-1": 176, "symmetry": "Bg", "allowed_in": "Raman", "gruneisen_parameter": 1.65, "slope_cm-1_per_GPa": 3.2, "kinetic_energy_and_motion": "Si 75%, Y 25%"}, {"frequency_cm-1": 186, "symmetry": "Bu", "allowed_in": "infrared", "gruneisen_parameter": 1.94, "slope_cm-1_per_GPa": 4.0, "kinetic_energy_and_motion": "Si 79%, Y 21%"}, {"frequency_cm-1": 197, "symmetry": "Au", "allowed_in": "infrared", "gruneisen_parameter": 1.97, "slope_cm-1_per_GPa": 4.3, "kinetic_energy_and_motion": "Si 61%, Y 39%"}, {"frequency_cm-1": 212, "symmetry": "Bu", "allowed_in": "infrared", "gruneisen_parameter": 1.18, "slope_cm-1_per_GPa": 2.8, "kinetic_energy_and_motion": "Si 76%, Y 24%"}, {"frequency_cm-1": 216, "symmetry": "Ag", "allowed_in": "Raman", "gruneisen_parameter": 1.12, "slope_cm-1_per_GPa": 2.7, "kinetic_energy_and_motion": "Si 79%, Y 21%"}, {"frequency_cm-1": 270, "symmetry": "Bu", "allowed_in": "infrared", "gruneisen_parameter": 1.4, "slope_cm-1_per_GPa": 4.1, "kinetic_energy_and_motion": "Si 68%, Y 32%"}, {"frequency_cm-1": 294, "symmetry": "Ag", "allowed_in": "Raman", "gruneisen_parameter": 1.49, "slope_cm-1_per_GPa": 4.8, "kinetic_energy_and_motion": "Si 95%"}, {"frequency_cm-1": 345, "symmetry": "Ag", "allowed_in": "Raman", "gruneisen_parameter": 1.69, "slope_cm-1_per_GPa": 6.4, "kinetic_energy_and_motion": "Si 98%; stretches Si–Si"}, {"frequency_cm-1": 355, "symmetry": "Bu", "allowed_in": "infrared", "gruneisen_parameter": 1.13, "slope_cm-1_per_GPa": 4.4, "kinetic_energy_and_motion": "Si 100%; stretches Si–Si"}, {"frequency_cm-1": 407, "symmetry": "Au", "allowed_in": "infrared", "gruneisen_parameter": 1.52, "slope_cm-1_per_GPa": 6.8, "kinetic_energy_and_motion": "Si 100%; stretches Si–Si"}, {"frequency_cm-1": 418, "symmetry": "Bg", "allowed_in": "Raman", "gruneisen_parameter": 1.24, "slope_cm-1_per_GPa": 5.7, "kinetic_energy_and_motion": "Si 100%; stretches Si–Si"}, {"frequency_cm-1": 429, "symmetry": "Ag", "allowed_in": "Raman", "gruneisen_parameter": 1.47, "slope_cm-1_per_GPa": 6.9, "kinetic_energy_and_motion": "Si 100%; stretches Si–Si"}], "bulk_modulus_GPa": 91, "percent_change_of_axes_for_1_percent_of_volume": {"a": 0.31, "b": 0.21, "c": 0.43}}, "structure": {"cell": {"a": 10.409, "b": 3.869, "c": 6.06, "beta": 103.2}, "sites": [["Y", "4i", 0.1741, 0, 0.2157], ["Si", "4i", 0.0976, 0, 0.6545], ["Si", "4i", 0.4466, 0, 0.1518]], "relaxed_in": "r²SCAN", "starting_structure": "a calculated one from the Alexandria database"}, "ground_state": {"method": "r²SCAN", "program": "dft", "energy_above_hull_meV_per_atom": 56, "magnetic_order": "none"}, "notes_on_the_results": {"notes": ["If it's really a metal, free electrons largely hide the infrared lines.", "A separate calculation of its harmonic spectrum, by frozen waves, found no imaginary mode at its own wavevectors."]}, "run_times": {"this_property": ["r²SCAN relaxation in a fixed cell, 9 runs (6 atoms, 800 k-points): from 6 s (1 step) to 37 s (4 steps) on 16 vCPUs, summing to 2.3 min.", "r²SCAN DFPT Γ-point phonons with their ground state, 3 runs (6 atoms, 800 k-points): 4.8 to 7.1 min each on 16 vCPUs (Intel Xeon), summing to 18 min.", "Together these used 5.5 vCPU-hours."]}}